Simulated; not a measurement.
{"material": "amorphous SiO₂/largely crystalline HfO₂ with an oxide layer of 75% Ta and 25% Pm", "family": "dipole layers between amorphous silica and largely crystalline hafnia", "design": {"dopant": "Pm", "codopant": "Ta", "share": 75}, "added_cations_1e14_per_cm2": {"Pm": 1.81, "Ta": 5.44}, "method": "Learned potentials made this structure. NEP89 quenched the two films, and PET-MAD relaxed them, and then, with every mass set to 25 u, melted the middle of the stack at 5000 K, held it at 3200 K for 4.5 ps, cooled it to 1400 K in 9 ps and then to 100 K, and relaxed it. r²SCAN in our DFT code at 500 eV (PAW, Γ point, dipole correction) then relaxed it for up to 12 steps, towards 0.12 eV/Å. Atoms tagged 0 stayed where the potentials put them, and those tagged 2 moved as one body. The undoped stacks' and crystalline oxides' values were calculated beforehand in our DFT code, with the same PAW files. A threshold shift is the vacuum step of a blank, which is the same stack with a layer of HfO₂, less this stack's. The learned potential is poor for open 4f shells, so it melted La in place of Pm, and only the DFT relaxation tells the two apart. There Pm is trivalent, with its 4f electrons held in the core, so their levels are left out of the gap.", "check_against_measurements": "This method missed its check: for six elements, differences between mean shifts were 0.32 V off, where 0.25 was allowed and predicting no change gives 0.44. That supports a large change's direction, and not its size. The other quantities are unchecked. No measured shift was compared for Pm.", "limits": "There is no silicon channel, gate metal or fixed charge, and the layer was put at the interface by hand. The potentials have no explicit long-range electrostatics. PET-MAD's energies favour large dipoles more than r²SCAN's do, so it probably exaggerates differences between layers. The slab's free faces can set its gap. The melt's height is fixed by an assumed volume for each oxide, which the added thickness mostly repeats.", "note": "This is one small glass. Its step scatters from glass to glass by 0.6 to 1.2 V, depending on the layer, so only the mean of many is a prediction. A state's shares are as our DFT code divides it among the atoms, and another division would give other shares.", "caution": "Some of these results are doubtful; see the notes after them.", "zero_of_the_shifts": "The blank only adds HfO₂ to HfO₂, which should shift nothing, yet its vacuum step lies 0.26 ± 0.05 V from that of the stack with no layer, for an unknown cause. So the zero of these shifts is unsure by about that much, and those from the blank were mostly more negative than the measured ones. This layer's mean shift is negative from the blank and positive from the stack with no layer, so the calculation doesn't show which way it moves a threshold.", "threshold_shift_of_all_cells_V": {"mean": -0.23, "standard_error": 0.068, "cells": 128, "mean_from_the_stack_with_no_layer": 0.035}, "r2SCAN": {"vacuum_step_hafnia_less_silica_eV": -0.766, "slab_gap_eV": 4.178, "highest_filled_state_shares": {"O": 0.95, "Si": 0.0, "Hf": 0.05, "Ta": 0.0, "Pm": 0.0}, "lowest_empty_state_shares": {"O": 0.35, "Si": 0.01, "Hf": 0.08, "Ta": 0.56, "Pm": 0.0}, "threshold_shift_V": -1.056, "largest_force_left_eV_per_angstrom": 0.296, "dopants": {"Pm": {"effective_coordination_number": 5.21, "oxygen_bond_angstrom": 2.351, "share_of_its_oxygens_on_Si": 0.36, "share_of_its_oxygens_on_Hf": 0.36}, "Ta": {"effective_coordination_number": 4.98, "oxygen_bond_angstrom": 1.941, "share_of_its_oxygens_on_Si": 0.16, "share_of_its_oxygens_on_Hf": 0.64}}, "Si_O_Si_bridges": 45, "oxygens_on_one_Si": 6, "O_O_bonds": 0}, "structure_from_the_learned_potentials": {"cell_angstrom": [10.5, 10.5, 30.0], "elements": "O O Si O O O O O O Si Si Si Si O O Si O Si O O O Si Si O O Si O O Si O O O O Si O Si Si O O Si O O O O O O O O Si O O O Si O O O O Si Si Si Si O Si Si O O O O O Si O O Hf O O Hf O Hf Hf O O O Hf Hf O O Hf O Hf O Hf O O O Hf O Hf O O O O O Hf O O O O O O O O O O O O O O O O Hf O O Hf Hf O O O Hf O O Hf Hf O O O Hf O O Hf Hf O Hf Hf Hf O Ta O O O Ta O O O O O Ta O Ta O Pm O O Pm O Ta O O O Ta O", "tags": "11001001010010001110111011101010100111100110100101100101011000010011101021212121212121112222221211111221222211121111211111121122221122221221212211111111111111111111111111", "positions_angstrom": [[0.401, 3.717, 13.165], [4.425, 8.762, 9.988], [0.344, 5.976, 6.352], [9.718, 9.804, 5.541], [4.644, 2.218, 10.743], [4.152, 6.838, 8.039], [7.251, 0.693, 5.425], [0.38, 4.98, 10.761], [0.529, 8.757, 7.659], [8.42, 10.29, 10.8], [0.458, 9.596, 9.031], [3.5, 6.407, 6.612], [4.937, 5.668, 12.072], [6.832, 5.11, 6.902], [0.654, 3.058, 8.084], [5.507, 4.121, 6.77], [7.083, 10.249, 9.901], [9.689, 8.167, 12.296], [8.301, 5.494, 9.39], [6.113, 8.684, 8.045], [2.586, 2.009, 9.423], [5.347, 3.465, 9.912], [9.272, 5.418, 10.717], [4.323, 5.068, 6.155], [0.6, 9.027, 12.236], [1.981, 9.498, 11.518], [3.584, 6.228, 16.584], [5.189, 3.599, 8.278], [1.002, 2.046, 9.228], [5.562, 2.706, 5.898], [5.552, 9.824, 12.214], [8.28, 10.356, 7.628], [8.505, 1.316, 11.375], [6.818, 10.139, 8.311], [4.544, 0.043, 5.509], [3.078, 1.949, 10.96], [6.553, 3.938, 13.925], [3.18, 8.622, 12.199], [9.607, 9.582, 9.939], [5.759, 1.071, 6.062], [3.595, 9.379, 7.659], [5.414, 7.204, 11.781], [6.887, 3.071, 10.236], [9.48, 6.137, 7.282], [4.868, 0.961, 15.024], [8.721, 3.647, 7.632], [3.735, 7.748, 5.65], [1.694, 9.138, 9.962], [0.486, 8.895, 6.025], [0.301, 2.415, 10.653], [9.331, 6.949, 11.269], [1.92, 6.02, 6.83], [4.563, 8.34, 8.463], [8.702, 4.151, 11.614], [1.916, 9.595, 5.58], [4.859, 4.838, 10.644], [0.292, 7.362, 5.456], [4.739, 8.646, 11.559], [7.795, 2.792, 11.537], [8.717, 0.44, 6.157], [3.476, 9.358, 6.031], [0.119, 4.393, 5.873], [10.071, 3.192, 6.868], [0.855, 3.645, 11.595], [9.642, 1.796, 6.155], [0.574, 0.648, 8.655], [3.667, 5.748, 13.034], [2.513, 0.558, 11.633], [2.438, 3.252, 11.721], [8.234, 5.179, 7.769], [8.478, 9.316, 12.14], [5.866, 0.78, 7.658], [6.613, 5.811, 23.048], [6.182, 3.23, 19.91], [4.864, 6.924, 22.757], [6.389, 6.87, 18.937], [6.612, 4.438, 24.52], [4.662, 4.504, 20.398], [1.366, 3.147, 24.148], [10.041, 8.991, 17.294], [3.115, 4.438, 24.519], [0.528, 2.889, 19.672], [8.365, 8.397, 24.144], [6.655, 1.742, 18.701], [1.367, 9.652, 22.562], [5.05, 2.536, 17.401], [8.353, 4.255, 20.403], [3.107, 8.825, 17.216], [3.113, 5.811, 23.046], [3.114, 9.688, 24.52], [10.114, 0.564, 23.044], [10.114, 4.44, 24.521], [3.115, 1.997, 24.575], [6.615, 7.247, 24.573], [1.515, 9.385, 20.502], [1.366, 4.402, 22.565], [10.181, 6.838, 18.599], [3.193, 3.37, 19.96], [6.033, 8.369, 17.599], [3.183, 8.386, 19.788], [6.769, 5.614, 20.698], [8.363, 4.402, 22.566], [8.365, 3.147, 24.148], [9.203, 6.553, 16.59], [10.114, 1.999, 24.572], [3.114, 7.247, 24.571], [4.864, 1.676, 22.758], [10.114, 7.25, 24.572], [1.546, 5.836, 18.996], [1.128, 7.236, 17.173], [2.925, 0.816, 16.53], [8.363, 9.652, 22.56], [0.081, 8.074, 20.124], [10.06, 0.169, 20.825], [1.161, 9.153, 15.26], [6.319, 8.351, 20.448], [8.364, 6.927, 22.757], [3.091, 5.656, 21.09], [6.653, 0.333, 20.88], [4.762, 9.724, 20.393], [1.305, 10.443, 18.832], [5.121, 0.234, 18.712], [4.782, 9.968, 16.703], [6.614, 0.561, 23.048], [4.514, 6.097, 19.03], [3.109, 0.221, 21.004], [10.114, 9.69, 24.514], [1.366, 8.397, 24.144], [4.864, 9.649, 22.563], [1.366, 1.679, 22.758], [10.112, 1.339, 19.072], [1.528, 4.419, 20.443], [4.865, 4.4, 22.563], [6.615, 1.997, 24.574], [6.615, 9.688, 24.519], [4.865, 8.395, 24.147], [10.067, 5.326, 20.938], [8.364, 1.678, 22.757], [3.114, 0.562, 23.049], [7.925, 9.2, 17.221], [1.364, 6.927, 22.756], [8.132, 9.422, 20.476], [10.113, 5.812, 23.049], [4.865, 3.146, 24.146], [6.245, 5.067, 12.834], [0.926, 4.336, 14.894], [8.477, 2.362, 19.778], [0.115, 1.139, 16.991], [6.772, 0.185, 16.556], [1.346, 10.272, 16.893], [2.453, 3.438, 15.479], [5.059, 8.854, 15.043], [7.074, 2.63, 13.019], [8.235, 0.072, 18.763], [5.202, 3.574, 14.729], [8.219, 4.575, 16.795], [8.283, 7.862, 18.951], [2.903, 7.015, 18.063], [7.691, 4.43, 14.937], [6.736, 10.239, 14.041], [8.528, 8.955, 15.316], [6.786, 5.554, 17.456], [3.276, 7.41, 14.601], [9.713, 7.487, 13.73], [4.142, 2.454, 15.848], [7.749, 2.884, 17.348], [10.134, 4.044, 16.114], [9.042, 5.055, 18.651], [10.194, 7.838, 15.567], [1.069, 6.172, 14.848]]}, "structure_after_r2SCAN": {"cell_angstrom": [10.5, 10.5, 30.0], "elements": "O O Si O O O O O O Si Si Si Si O O Si O Si O O O Si Si O O Si O O Si O O O O Si O Si Si O O Si O O O O O O O O Si O O O Si O O O O Si Si Si Si O Si Si O O O O O Si O O Hf O O Hf O Hf Hf O O O Hf Hf O O Hf O Hf O Hf O O O Hf O Hf O O O O O Hf O O O O O O O O O O O O O O O O Hf O O Hf Hf O O O Hf O O Hf Hf O O O Hf O O Hf Hf O Hf Hf Hf O Ta O O O Ta O O O O O Ta O Ta O Pm O O Pm O Ta O O O Ta O", "tags": "11001001010010001110111011101010100111100110100101100101011000010011101021212121212121112222221211111221222211121111211111121122221122221221212211111111111111111111111111", "positions_angstrom": [[0.448, 3.63, 13.15], [4.413, 8.717, 9.995], [0.344, 5.976, 6.352], [9.718, 9.804, 5.541], [4.689, 2.128, 10.692], [4.152, 6.838, 8.039], [7.251, 0.693, 5.425], [0.412, 4.954, 10.771], [0.529, 8.757, 7.659], [8.42, 10.266, 10.802], [0.458, 9.596, 9.031], [3.5, 6.407, 6.612], [4.844, 5.547, 12.098], [6.832, 5.11, 6.902], [0.654, 3.058, 8.084], [5.507, 4.121, 6.77], [7.082, 10.228, 9.902], [9.729, 8.15, 12.236], [8.322, 5.481, 9.384], [6.113, 8.684, 8.045], [2.61, 1.977, 9.389], [5.367, 3.412, 9.901], [9.305, 5.395, 10.704], [4.323, 5.068, 6.155], [0.582, 9.088, 12.213], [1.996, 9.471, 11.509], [3.388, 5.963, 16.543], [5.189, 3.599, 8.278], [1.025, 2.04, 9.217], [5.562, 2.706, 5.898], [5.565, 9.666, 12.224], [8.28, 10.356, 7.628], [8.569, 1.303, 11.299], [6.818, 10.139, 8.311], [4.544, 0.043, 5.509], [3.12, 1.898, 10.923], [6.521, 3.766, 13.91], [3.141, 8.538, 12.207], [9.606, 9.554, 9.938], [5.759, 1.071, 6.062], [3.595, 9.379, 7.659], [5.328, 7.074, 11.777], [6.919, 3.051, 10.186], [9.48, 6.137, 7.282], [4.969, 0.62, 14.966], [8.721, 3.647, 7.632], [3.735, 7.748, 5.65], [1.697, 9.12, 9.951], [0.486, 8.895, 6.025], [0.343, 2.4, 10.645], [9.376, 6.954, 11.188], [1.92, 6.02, 6.83], [4.563, 8.34, 8.463], [8.706, 4.142, 11.596], [1.916, 9.595, 5.58], [4.824, 4.739, 10.663], [0.292, 7.362, 5.456], [4.697, 8.535, 11.568], [7.824, 2.76, 11.491], [8.717, 0.44, 6.157], [3.476, 9.358, 6.031], [0.119, 4.393, 5.873], [10.071, 3.192, 6.868], [0.912, 3.615, 11.591], [9.642, 1.796, 6.155], [0.574, 0.648, 8.655], [3.532, 5.634, 13.005], [2.56, 0.515, 11.614], [2.494, 3.206, 11.684], [8.234, 5.179, 7.769], [8.478, 9.277, 12.153], [5.866, 0.78, 7.658], [6.683, 5.39, 22.992], [6.297, 2.869, 19.818], [4.934, 6.504, 22.701], [6.43, 6.488, 18.9], [6.681, 4.017, 24.464], [4.743, 4.107, 20.348], [1.435, 2.727, 24.092], [9.943, 8.961, 16.784], [3.185, 4.018, 24.463], [0.557, 2.474, 19.719], [8.434, 7.977, 24.088], [6.754, 1.339, 18.598], [1.436, 9.232, 22.506], [5.059, 2.106, 17.356], [8.338, 3.777, 20.356], [3.198, 8.489, 17.258], [3.182, 5.39, 22.99], [3.183, 9.267, 24.464], [10.184, 0.144, 22.988], [10.184, 4.02, 24.465], [3.184, 1.577, 24.519], [6.684, 6.827, 24.517], [1.568, 8.921, 20.484], [1.435, 3.981, 22.509], [10.185, 6.318, 18.905], [3.289, 2.932, 19.942], [5.988, 8.028, 17.658], [3.245, 7.933, 19.822], [6.797, 5.207, 20.674], [8.432, 3.982, 22.51], [8.434, 2.726, 24.092], [9.463, 6.151, 16.7], [10.184, 1.578, 24.516], [3.183, 6.826, 24.515], [4.934, 1.255, 22.702], [10.184, 6.83, 24.516], [1.581, 5.327, 18.864], [1.08, 7.409, 17.788], [2.966, 0.367, 16.436], [8.432, 9.231, 22.504], [-0.17, 7.784, 20.344], [10.133, -0.178, 20.818], [1.326, 8.577, 15.254], [6.445, 7.951, 20.406], [8.433, 6.506, 22.701], [3.153, 5.251, 21.017], [6.739, -0.081, 20.858], [4.91, 9.347, 20.373], [1.292, 9.957, 18.841], [5.205, -0.117, 18.698], [4.784, 9.664, 16.708], [6.683, 0.141, 22.992], [4.571, 5.681, 18.956], [3.156, -0.242, 20.944], [10.183, 9.27, 24.458], [1.435, 7.977, 24.088], [4.933, 9.228, 22.507], [1.435, 1.258, 22.702], [10.206, 0.922, 19.013], [1.632, 3.954, 20.391], [4.935, 3.979, 22.507], [6.684, 1.577, 24.518], [6.684, 9.268, 24.463], [4.934, 7.974, 24.091], [10.136, 5.026, 20.804], [8.433, 1.258, 22.701], [3.183, 0.141, 22.993], [7.882, 8.772, 17.167], [1.433, 6.507, 22.7], [8.338, 8.962, 20.423], [10.183, 5.392, 22.993], [4.935, 2.726, 24.09], [6.119, 4.968, 12.925], [0.982, 4.052, 14.927], [8.527, 1.936, 19.642], [0.35, 0.786, 17.045], [6.822, -0.187, 16.531], [1.405, 9.736, 16.912], [2.494, 3.102, 15.447], [5.027, 8.498, 15.055], [7.067, 2.556, 12.923], [8.342, -0.367, 18.718], [5.233, 3.272, 14.742], [8.265, 4.258, 16.726], [8.364, 7.447, 18.822], [2.918, 6.673, 18.139], [7.713, 4.235, 14.882], [6.688, 9.716, 14.102], [8.212, 8.187, 15.28], [6.862, 5.324, 17.32], [3.201, 7.189, 14.62], [9.848, 7.366, 13.616], [4.174, 2.072, 15.79], [7.721, 2.568, 17.224], [10.145, 3.64, 16.061], [8.97, 4.608, 18.653], [10.133, 7.484, 15.506], [1.059, 5.905, 15.029]]}, "notes_on_the_results": {"known_limit": "Where our DFT code holds a lanthanide's 4f shell in the core, it uses pslibrary's PAW files with an added f projector. That projector was set by agreement with VASP, so a repeat in VASP isn't wholly independent. "}, "run_times": ["melt and quench of 2 cells with the learned potential PET-MAD, 64 runs (170 atoms): 2,063 to 6,745 s each on 4 vCPUs (AMD EPYC, Intel Xeon).", "r²SCAN relaxation in our DFT code, 128 runs (170 atoms): 132 to 729 s each on 16 vCPUs (AMD EPYC, Intel Xeon).", "HSE06 single point in our DFT code, 4 runs (170 atoms): 686 to 1,830 s each on 16 vCPUs (AMD EPYC, Intel Xeon)."]}